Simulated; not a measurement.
{"material": "amorphous Al₂Sr₂O₅ on monolayer WS₂", "family": "amorphous insulators on monolayer channels", "design": {"channel": "WS2", "host": "Sr", "guest": "Al", "share": 0.5, "nitrogen": 0}, "what": "one periodic stack of amorphous Al₂Sr₂O₅ and monolayer WS₂, with two interfaces", "formula": "Al28Sr28W12H8O74S24", "method": "A stack is periodic, with one perfect trigonal prismatic sheet of 12 formula units between the two faces of a film of the insulator. The film was melted and quenched alone by the learned potential PET-MAD, with every mass set to 25 u, and four hydrogens on each face, which extra anions balance (two H₂O in an oxide). Restraints kept it within 21 Å, the anions apart, and each hydrogen on an anion near its face. That potential, with D3's dispersion, laid the sheet on the film and set the stack's height. Then r²SCAN+rVV10 relaxed its atoms for up to about eight steps at Γ, and r²SCAN at one other k-point lined up the sheet and the film's middle by the potentials at their atoms. The insulator's edges are medians over 6 cells of the glass alone, which PET-MAD quenched and r²SCAN relaxed. They are from PBE0 with 1/ε∞ of exact exchange, in one snapshot of PET-MAD's zero-point and 300 K vibrations. The sheet is cut from the 2H crystal, as r²SCAN+rVV10 relaxes that. Its edges are the free sheet's in HSE06, each moved as spin–orbit coupling moves r²SCAN's. The code is our DFT code, but for the crystal, the spin–orbit shifts and the glass's ε∞, which are VASP's.", "check_against_measurements": {"summary": "This method failed its check, against 20 barriers for holes by photoemission on MoS₂ and WS₂ of one or more layers. A change of insulator was 1.31 eV off (root mean square), where 0.5 was allowed and predicting no change gives 1.28. The values were 1.0 eV off, and the worst, one each of TiO₂ and ZnO, 2.5 eV. Three changes of channel on silica were 0.95 eV off, against 0.57. Six conduction edges by internal photoemission were from 0.4 eV too low to 1.4 eV too high. These figures are from before hydrogen was tethered to the anions in the melt. The channel's gap, which the barrier for electrons subtracts, is unchecked, as are the density, the permittivity and the bonds.", "properties": {}}, "caveats": ["The barriers rest on the dipoles of the film's faces, which the potential and the assumed amount of hydrogen set, and the standard errors leave that out. The potential feels no long-range field, and nothing keeps a film unpolarised. So a stack's barriers are for the film's middle, between faces whose own can differ by 2 eV. An insulator that is grown on a sheet may meet it quite differently, and its screening of the sheet's gap isn't included.", "A stack has a gap if r²SCAN gives it over 0.3 eV at its one k-point. The others are averaged in, and the mean is unsound if they are the majority.", "By our own rule, a cell is partly crystallised if its cations' strongest Bragg peak is over half a perfect crystal's. Glassy ones have 0.15 to 0.4 of it, and some lie between.", "The hybrid's gaps of these glasses can miss those of real films by about 2 eV either way. Silica's is 9.9 eV against a measured 8.9 (Afanas'ev and Stesmans, 2000).", "The quick quench leaves defects in some films, such as molecules of water, or silicon with under four anions."], "against_photoemission": "This very pair wasn't compared. In the check's Al₂O₃ on monolayer WS₂, the barrier for holes is 0.32 eV above one group's measured value. This design may miss by another amount.", "this_stack": {"electron_barrier_ev": 3.656, "hole_barrier_ev": 0.399, "r2scan_gap_at_one_k_point_ev": 0.867}, "mean_of_all_stacks": {"electron_barrier_ev": 3.237, "hole_barrier_ev": 0.817, "percent_with_a_gap": 100.0}, "partly_crystallised": false, "strongest_bragg_peak_of_the_cations": 0.174, "closest_pair_across_without_hydrogen": {"atoms": "S–O", "angstrom": 2.84}, "hydrogens_on_no_anion": 0, "oxygens_with_two_or_more_hydrogens": 0, "quench_ps": 15.0, "structure_from_learned_potential": {"lattice_angstrom": [[10.97, 0.0, 0.0], [-5.485, 9.5, 0.0], [0.0, 0.0, 27.51]], "sites_fractional": [["W", 0.1593, 0.6588, 0.0477], ["S", 0.8246, 0.3247, 0.9917], ["S", 0.8267, 0.3256, 0.1047], ["W", 0.3264, 0.9913, 0.0484], ["S", 0.9921, 0.6586, 0.9912], ["S", 0.9927, 0.6584, 0.1052], ["W", 0.159, 0.1576, 0.0477], ["S", 0.8267, 0.825, 0.9905], ["S", 0.8244, 0.8244, 0.1042], ["W", 0.3236, 0.4898, 0.0471], ["S", 0.9919, 0.158, 0.9906], ["S", 0.9912, 0.1572, 0.1036], ["W", 0.4912, 0.8252, 0.0476], ["S", 0.1583, 0.4919, 0.9905], ["S", 0.1593, 0.4921, 0.1041], ["W", 0.4932, 0.3246, 0.0477], ["S", 0.1598, 0.9908, 0.9921], ["S", 0.1591, 0.9922, 0.105], ["W", 0.6601, 0.6578, 0.047], ["S", 0.325, 0.3233, 0.9909], ["S", 0.3262, 0.325, 0.1037], ["W", 0.8247, 0.9905, 0.0475], ["S", 0.4917, 0.6575, 0.9911], ["S", 0.4916, 0.6569, 0.1025], ["W", 0.6579, 0.1583, 0.0487], ["S", 0.3258, 0.8254, 0.9908], ["S", 0.3261, 0.8241, 0.1049], ["W", 0.826, 0.4925, 0.0481], ["S", 0.4924, 0.1576, 0.9915], ["S", 0.492, 0.1587, 0.1052], ["W", 0.9923, 0.8247, 0.0482], ["S", 0.66, 0.491, 0.9906], ["S", 0.6587, 0.4923, 0.1043], ["W", 0.993, 0.3256, 0.0475], ["S", 0.6587, 0.9936, 0.9921], ["S", 0.6583, 0.9907, 0.1048], ["O", 0.0643, 0.6964, 0.3506], ["O", 0.2159, 0.6498, 0.4267], ["O", 0.5233, 0.9733, 0.3903], ["Sr", 0.4206, 0.6083, 0.8748], ["O", 0.8938, 0.3342, 0.706], ["Al", 0.2598, 0.523, 0.6209], ["Al", 0.4039, 0.5824, 0.3287], ["O", 0.1361, 0.3842, 0.4559], ["Sr", 0.3598, 0.629, 0.4929], ["Sr", 0.8815, 0.2735, 0.8766], ["Al", 0.5466, 0.5492, 0.4197], ["O", 0.757, 0.4654, 0.2188], ["O", 0.4426, 0.58, 0.619], ["O", 0.0375, 0.5908, 0.7932], ["O", 0.396, 0.3892, 0.428], ["O", 0.2571, 0.5482, 0.7629], ["Sr", 0.4923, 0.3834, 0.6554], ["O", 0.0801, 0.9816, 0.8791], ["Al", 0.2339, 0.1171, 0.7432], ["Al", 0.6755, 0.3058, 0.2632], ["O", 0.6595, 0.522, 0.5858], ["Al", 0.1798, 0.0221, 0.3918], ["O", 0.688, 0.5305, 0.4381], ["O", 0.8527, 0.7857, 0.4968], ["Al", 0.9335, 0.2883, 0.3272], ["O", 0.3984, 0.8891, 0.2355], ["Sr", 0.6138, 0.8287, 0.6496], ["Sr", 0.8027, 0.2791, 0.6205], ["O", 0.5198, 0.7088, 0.2136], ["O", 0.2581, 0.473, 0.3609], ["O", 0.5926, 0.3723, 0.3], ["O", 0.2016, 0.1996, 0.504], ["O", 0.0499, 0.2973, 0.2829], ["O", 0.0486, 0.9699, 0.6354], ["Sr", 0.8284, 0.8701, 0.8561], ["O", 0.872, 0.7049, 0.8155], ["O", 0.1494, 0.4384, 0.8564], ["Sr", 0.0301, 0.5183, 0.5189], ["O", 0.452, 0.5222, 0.7223], ["O", 0.1566, 0.3171, 0.199], ["Sr", 0.6067, 0.3654, 0.5078], ["Sr", 0.6931, 0.8686, 0.3815], ["Al", 0.7318, 0.3071, 0.7286], ["Sr", 0.0614, 0.5808, 0.7025], ["O", 0.0796, 0.9527, 0.7416], ["Al", 0.6489, 0.1186, 0.3549], ["Sr", 0.4781, 0.0327, 0.6862], ["Sr", 0.9043, 0.1285, 0.7402], ["Sr", 0.637, 0.5835, 0.2599], ["O", 0.9036, 0.1026, 0.8261], ["O", 0.8031, 0.313, 0.5277], ["O", 0.2184, 0.6581, 0.628], ["Sr", 0.5584, 0.2733, 0.8287], ["O", 0.8732, 0.7061, 0.2882], ["O", 0.1844, 0.4158, 0.6711], ["Sr", 0.721, 0.6527, 0.7452], ["Al", 0.1766, 0.5745, 0.8166], ["O", 0.9772, 0.3937, 0.3793], ["Sr", 0.8612, 0.2176, 0.4516], ["Sr", 0.552, 0.9367, 0.814], ["O", 0.141, 0.1529, 0.4037], ["O", 0.5658, 0.7127, 0.8002], ["O", 0.6364, 0.2891, 0.675], ["Sr", 0.8878, 0.7393, 0.5905], ["Sr", 0.331, 0.8975, 0.3285], ["O", 0.0775, 0.734, 0.5568], ["O", 0.4326, 0.4616, 0.5279], ["Al", 0.7123, 0.8189, 0.4955], ["Al", 0.9706, 0.8792, 0.6904], ["O", 0.6614, 0.238, 0.4012], ["Sr", 0.1437, 0.8575, 0.8163], ["Sr", 0.5805, 0.0069, 0.5378], ["Al", 0.5686, 0.0309, 0.2414], ["O", 0.2971, 0.963, 0.6086], ["O", 0.5546, 0.5984, 0.3572], ["Al", 0.2623, 0.4172, 0.7252], ["O", 0.476, 0.8182, 0.7213], ["O", 0.1562, 0.887, 0.4317], ["O", 0.645, 0.1477, 0.7616], ["O", 0.2142, 0.5836, 0.2418], ["Al", 0.2685, 0.3223, 0.5513], ["O", 0.6565, 0.1937, 0.2127], ["Sr", 0.3608, 0.2933, 0.34], ["Al", 0.1476, 0.4795, 0.4025], ["O", 0.4416, 0.7459, 0.3074], ["Al", 0.4451, 0.6681, 0.7525], ["Al", 0.4906, 0.1007, 0.4229], ["Sr", 0.8927, 0.1987, 0.2095], ["O", 0.3706, 0.4678, 0.2774], ["O", 0.4704, 0.1113, 0.4845], ["O", 0.5706, 0.1083, 0.2987], ["O", 0.741, 0.4455, 0.765], ["O", 0.3504, 0.8039, 0.5385], ["O", 0.8017, 0.4255, 0.8606], ["O", 0.6992, 0.9787, 0.237], ["Al", 0.2313, 0.0718, 0.6309], ["O", 0.1886, 0.4277, 0.5656], ["Al", 0.8513, 0.6915, 0.4461], ["O", 0.3009, 0.2283, 0.5962], ["Al", 0.9763, 0.7968, 0.3372], ["O", 0.3066, 0.7437, 0.835], ["O", 0.6046, 0.1133, 0.8787], ["Sr", 0.2215, 0.9839, 0.5138], ["Al", 0.5472, 0.5845, 0.5701], ["Al", 0.2211, 0.2814, 0.4481], ["O", 0.6421, 0.0417, 0.6222], ["O", 0.6321, 0.7649, 0.5531], ["O", 0.3655, 0.1028, 0.3839], ["O", 0.8721, 0.7784, 0.3892], ["Al", 0.2041, 0.4187, 0.253], ["O", 0.3186, 0.1128, 0.7959], ["O", 0.1268, 0.9625, 0.3319], ["Sr", 0.1712, 0.2221, 0.8426], ["O", 0.8141, 0.8854, 0.7012], ["O", 0.9193, 0.7009, 0.6811], ["O", 0.1855, 0.2502, 0.7512], ["O", 0.4237, 0.3798, 0.8737], ["O", 0.8406, 0.3544, 0.2922], ["Al", 0.8649, 0.5419, 0.8132], ["Sr", 0.9965, 0.5962, 0.2563], ["O", 0.7391, 0.9801, 0.4757], ["O", 0.8084, 0.1203, 0.3509], ["O", 0.6148, 0.8396, 0.8929], ["Al", 0.387, 0.7265, 0.2456], ["Sr", 0.7907, 0.4734, 0.3667], ["O", 0.5816, 0.7042, 0.4511], ["Al", 0.2391, 0.7891, 0.5867], ["Al", 0.1044, 0.7148, 0.4144], ["O", 0.3186, 0.1397, 0.6872], ["O", 0.9522, 0.6076, 0.4475], ["H", 0.5102, 0.6975, 0.1788], ["H", 0.7364, 0.4253, 0.1867], ["H", 0.6579, 0.8809, 0.2267], ["H", 0.2223, 0.34, 0.1728], ["H", 0.4398, 0.3636, 0.9068], ["H", 0.6158, 0.9054, 0.916], ["H", 0.5561, 0.0841, 0.9093], ["H", 0.1099, 0.9741, 0.9113]]}, "structure_after_r2scan": {"lattice_angstrom": [[10.97, 0.0, 0.0], [-5.485, 9.5, 0.0], [0.0, 0.0, 27.51]], "sites_fractional": [["W", 0.1329, 0.6426, 0.0453], ["S", 0.7986, 0.3085, 0.9886], ["S", 0.801, 0.3104, 0.1029], ["W", 0.3005, 0.9756, 0.0465], ["S", 0.9663, 0.643, 0.9881], ["S", 0.9667, 0.642, 0.1029], ["W", 0.1327, 0.1418, 0.0458], ["S", 0.8007, 0.81, 0.9881], ["S", 0.7979, 0.8079, 0.1027], ["W", 0.2976, 0.4741, 0.0448], ["S", 0.9656, 0.1416, 0.9884], ["S", 0.9649, 0.1416, 0.1024], ["W", 0.4661, 0.8102, 0.0454], ["S", 0.1317, 0.4758, 0.9878], ["S", 0.133, 0.4763, 0.1023], ["W", 0.4668, 0.3091, 0.0451], ["S", 0.1339, 0.9748, 0.9902], ["S", 0.1327, 0.9754, 0.1033], ["W", 0.6338, 0.6424, 0.0447], ["S", 0.2981, 0.307, 0.988], ["S", 0.3009, 0.3093, 0.1016], ["W", 0.7979, 0.9747, 0.0455], ["S", 0.4657, 0.6427, 0.9884], ["S", 0.4654, 0.6408, 0.1008], ["W", 0.633, 0.1426, 0.0467], ["S", 0.2997, 0.8101, 0.9884], ["S", 0.2993, 0.808, 0.1031], ["W", 0.8005, 0.4764, 0.0454], ["S", 0.4664, 0.1413, 0.9889], ["S", 0.4665, 0.1436, 0.1034], ["W", 0.9656, 0.8083, 0.0461], ["S", 0.6341, 0.4754, 0.9879], ["S", 0.6329, 0.4762, 0.1021], ["W", 0.9663, 0.3097, 0.0454], ["S", 0.6325, 0.9775, 0.9894], ["S", 0.6321, 0.9749, 0.1034], ["O", 0.0685, 0.6965, 0.3515], ["O", 0.2201, 0.6507, 0.428], ["O", 0.5267, 0.974, 0.3895], ["Sr", 0.4375, 0.6214, 0.8724], ["O", 0.901, 0.3357, 0.7086], ["Al", 0.2641, 0.5258, 0.6224], ["Al", 0.409, 0.5856, 0.3291], ["O", 0.1403, 0.3853, 0.4569], ["Sr", 0.3647, 0.6333, 0.4942], ["Sr", 0.8967, 0.2862, 0.8705], ["Al", 0.5501, 0.5498, 0.421], ["O", 0.7659, 0.4677, 0.2201], ["O", 0.4465, 0.5835, 0.6199], ["O", 0.0427, 0.5897, 0.7968], ["O", 0.3982, 0.3908, 0.4285], ["O", 0.271, 0.5576, 0.7654], ["Sr", 0.5027, 0.3898, 0.656], ["O", 0.0794, 0.9885, 0.8789], ["Al", 0.245, 0.1247, 0.7448], ["Al", 0.6784, 0.3049, 0.2643], ["O", 0.6672, 0.5322, 0.5874], ["Al", 0.1855, 0.0241, 0.3928], ["O", 0.6906, 0.5293, 0.4397], ["O", 0.8553, 0.7865, 0.498], ["Al", 0.9401, 0.2883, 0.329], ["O", 0.4001, 0.8881, 0.2334], ["Sr", 0.6191, 0.8314, 0.6497], ["Sr", 0.8173, 0.2823, 0.6211], ["O", 0.5234, 0.7081, 0.2128], ["O", 0.261, 0.4771, 0.3604], ["O", 0.5979, 0.3727, 0.3014], ["O", 0.2073, 0.2015, 0.5058], ["O", 0.0583, 0.2993, 0.2849], ["O", 0.0581, 0.9792, 0.6374], ["Sr", 0.832, 0.8812, 0.8503], ["O", 0.8807, 0.7112, 0.816], ["O", 0.1645, 0.4488, 0.8588], ["Sr", 0.0351, 0.5226, 0.5201], ["O", 0.464, 0.5335, 0.7224], ["O", 0.1562, 0.3167, 0.1993], ["Sr", 0.6109, 0.3664, 0.5109], ["Sr", 0.6989, 0.8713, 0.384], ["Al", 0.739, 0.3125, 0.729], ["Sr", 0.0681, 0.5838, 0.7046], ["O", 0.0841, 0.966, 0.7434], ["Al", 0.6537, 0.1178, 0.3542], ["Sr", 0.4881, 0.041, 0.6847], ["Sr", 0.9304, 0.1374, 0.7365], ["Sr", 0.6431, 0.5852, 0.2619], ["O", 0.9175, 0.1155, 0.8226], ["O", 0.8077, 0.3151, 0.5291], ["O", 0.2227, 0.6609, 0.6295], ["Sr", 0.5662, 0.2747, 0.8282], ["O", 0.8778, 0.7067, 0.2896], ["O", 0.1898, 0.4212, 0.6736], ["Sr", 0.7313, 0.6562, 0.7446], ["Al", 0.1884, 0.5834, 0.8188], ["O", 0.9812, 0.3949, 0.3804], ["Sr", 0.8648, 0.221, 0.4534], ["Sr", 0.5545, 0.9457, 0.8094], ["O", 0.1461, 0.154, 0.4051], ["O", 0.58, 0.7281, 0.7999], ["O", 0.65, 0.298, 0.6741], ["Sr", 0.895, 0.7494, 0.5913], ["Sr", 0.3347, 0.8997, 0.329], ["O", 0.0816, 0.7371, 0.5585], ["O", 0.4374, 0.4653, 0.5289], ["Al", 0.7162, 0.8212, 0.4962], ["Al", 0.9795, 0.8854, 0.6917], ["O", 0.6675, 0.2378, 0.4005], ["Sr", 0.1457, 0.862, 0.8167], ["Sr", 0.5865, 0.009, 0.5386], ["Al", 0.5686, 0.0314, 0.2395], ["O", 0.3034, 0.9676, 0.6099], ["O", 0.5583, 0.5999, 0.3582], ["Al", 0.2747, 0.4272, 0.7266], ["O", 0.4825, 0.8268, 0.7219], ["O", 0.1633, 0.8888, 0.4323], ["O", 0.6405, 0.156, 0.7623], ["O", 0.2174, 0.5827, 0.2404], ["Al", 0.2741, 0.3258, 0.5527], ["O", 0.6543, 0.1963, 0.2117], ["Sr", 0.3638, 0.2961, 0.3414], ["Al", 0.1524, 0.4808, 0.4036], ["O", 0.445, 0.7474, 0.3063], ["Al", 0.4575, 0.6783, 0.7524], ["Al", 0.497, 0.1029, 0.4228], ["Sr", 0.8962, 0.2069, 0.2152], ["O", 0.3766, 0.4705, 0.2774], ["O", 0.4782, 0.1137, 0.4845], ["O", 0.5761, 0.1079, 0.2975], ["O", 0.7502, 0.4502, 0.7667], ["O", 0.3543, 0.808, 0.5401], ["O", 0.8038, 0.4345, 0.8641], ["O", 0.7001, 0.9813, 0.2317], ["Al", 0.2404, 0.0783, 0.6323], ["O", 0.1919, 0.4286, 0.5677], ["Al", 0.8537, 0.6908, 0.4478], ["O", 0.3108, 0.2348, 0.5978], ["Al", 0.9801, 0.7979, 0.3387], ["O", 0.3165, 0.7536, 0.8367], ["O", 0.6256, 0.1125, 0.8792], ["Sr", 0.2302, 0.9859, 0.5144], ["Al", 0.5517, 0.5896, 0.5708], ["Al", 0.2249, 0.2821, 0.4497], ["O", 0.651, 0.0463, 0.6228], ["O", 0.6331, 0.7697, 0.5534], ["O", 0.3712, 0.1055, 0.3841], ["O", 0.8755, 0.7768, 0.3906], ["Al", 0.2098, 0.4199, 0.2537], ["O", 0.3246, 0.1158, 0.7983], ["O", 0.1304, 0.963, 0.3332], ["Sr", 0.1861, 0.2311, 0.8434], ["O", 0.8204, 0.8875, 0.7009], ["O", 0.9339, 0.7088, 0.6837], ["O", 0.2038, 0.262, 0.7531], ["O", 0.4378, 0.3911, 0.8743], ["O", 0.8449, 0.3483, 0.2917], ["Al", 0.8704, 0.5473, 0.8154], ["Sr", 0.0027, 0.5955, 0.2615], ["O", 0.7433, 0.9816, 0.4752], ["O", 0.8131, 0.1191, 0.3502], ["O", 0.6307, 0.846, 0.9005], ["Al", 0.39, 0.7265, 0.2449], ["Sr", 0.7928, 0.4734, 0.3685], ["O", 0.5858, 0.705, 0.4522], ["Al", 0.2433, 0.7923, 0.5884], ["Al", 0.1089, 0.7157, 0.4155], ["O", 0.3283, 0.1447, 0.6888], ["O", 0.9566, 0.6091, 0.4488], ["H", 0.511, 0.6937, 0.1783], ["H", 0.7421, 0.4212, 0.189], ["H", 0.6591, 0.8818, 0.2238], ["H", 0.2237, 0.3338, 0.1743], ["H", 0.4891, 0.3971, 0.9036], ["H", 0.6317, 0.9346, 0.903], ["H", 0.575, 0.0976, 0.9092], ["H", 0.1122, 0.9768, 0.9099]]}, "definitions": "The barrier for holes is the channel's valence edge less the insulator's, and that for electrons is the insulator's conduction edge less the channel's. By our own rule, the glass's valence edge passes over one filled level for every 20 anions, which in oxides usually puts it 0.2 to 0.7 eV under the highest, and with nitrogen can put it further. Its conduction edge passes over up to as many empty levels that are spread over fewer than ten atoms.", "run_times": ["r²SCAN and HSE06 on the channel in our DFT code, 2 runs (3 to 12 atoms): 22 to 28 s each on 16 vCPUs (AMD EPYC, Intel Xeon).", "melt, quench and vibrations of the glass with PET-MAD, 6 runs (108 atoms): 1,453 to 2,055 s each on 4 vCPUs (AMD EPYC).", "r²SCAN relaxation of the glass in our DFT code, 6 runs (108 atoms): 130 to 742 s each on 16 vCPUs (AMD EPYC).", "levels of the glass in our DFT code, once with HSE06 and twice with dielectric-dependent PBE0, 6 runs (108 atoms): 203 to 327 s each on 16 vCPUs (AMD EPYC).", "melt and quench of the film with PET-MAD, 16 runs (138 atoms): 808 to 5,448 s each on 4 vCPUs (AMD EPYC, Intel Xeon).", "relaxation of the sheet on the film with PET-MAD and D3, 16 runs (174 atoms): 375 to 2,332 s each on 4 vCPUs (AMD EPYC).", "r²SCAN+rVV10 relaxation of the stack in our DFT code, 16 runs (174 atoms): 80 to 173 s each on 16 vCPUs (AMD EPYC)."]}